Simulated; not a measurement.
{"formula": "Mo3Te2Se4", "space_group": "P3m1", "property": "dielectric response", "method": {"name": "r²SCAN perturbation theory for the field, and r²SCAN+rVV10 finite displacements for the vibrations, at 0 K", "program": "dft", "known_error": "In our tests against measurements, in r²SCAN, electronic permittivities over 5, in transition metals' compounds, were typically 16% too high (12 crystals), and static ones under 20 in those compounds were 13% off (10, mostly measured at room temperature)."}, "notes": ["In our tests on crystals that have gaps under 1.5 eV and no Pb or Bi, the electronic permittivity was up to 40% off.", "The indices and the reflectance, at normal incidence, hold well below the gap and above the vibrations, and the polarisability is by Clausius and Mossotti's relation. A single permittivity is a mean over directions, and the single index and the reflectance follow from the mean electronic permittivity. The principal indices are listed lowest first, and the birefringence is their spread.", "Tensors have x along a and y in the plane of a and b, and a Born tensor is that of the atom at its site's listed position, with a row for each direction of the field. An element's sites are numbered in the structure's order.", "The listed frequencies are harmonic, at Γ and transverse, with each degenerate set given once. Stability away from Γ wasn't calculated.", "The values leave out spin–orbit coupling.", "The remaining notes are on the crystal's structure and ground state.", "Without spin–orbit coupling, a narrow gap in r²SCAN+rVV10 of a compound of Sb, Te, Hg or Tl can be too wide as well as too narrow."], "caution": "Some of these results are doubtful; see the notes after them.", "values": {"static_permittivity": 14.1, "electronic_permittivity": 13.5, "ionic_permittivity": 0.59, "refractive_index": 3.68, "principal_refractive_indices": [2.524, 4.134, 4.134], "birefringence": 1.611, "reflectance_below_the_gap": 0.328, "electronic_polarisability_Å3_per_formula_unit": 39.7, "static_permittivity_tensor": [[17.9, 0, 0], [0, 17.9, 0], [0, 0, 6.44]], "electronic_permittivity_tensor": [[17.1, 0, 0], [0, 17.1, 0], [0, 0, 6.37]], "born_charges_e": [{"site": "Mo1", "mean": -2.43, "tensor": [[-3.24, 0, 0], [0, -3.24, 0], [0, 0, -0.82]]}, {"site": "Mo2", "mean": -1.26, "tensor": [[-1.53, 0, 0], [0, -1.53, 0], [0, 0, -0.73]]}, {"site": "Mo3", "mean": -1.29, "tensor": [[-1.53, 0, 0], [0, -1.53, 0], [0, 0, -0.82]]}, {"site": "Te1", "mean": 1.2, "tensor": [[1.61, 0, 0], [0, 1.61, 0], [0, 0, 0.39]]}, {"site": "Te2", "mean": 1.2, "tensor": [[1.62, 0, 0], [0, 1.62, 0], [0, 0, 0.35]]}, {"site": "Se1", "mean": 0.65, "tensor": [[0.77, 0, 0], [0, 0.77, 0], [0, 0, 0.4]]}, {"site": "Se2", "mean": 0.66, "tensor": [[0.76, 0, 0], [0, 0.76, 0], [0, 0, 0.46]]}, {"site": "Se3", "mean": 0.64, "tensor": [[0.76, 0, 0], [0, 0.76, 0], [0, 0, 0.39]]}, {"site": "Se4", "mean": 0.64, "tensor": [[0.77, 0, 0], [0, 0.77, 0], [0, 0, 0.39]]}], "infrared_active_frequencies_cm-1": [4, 21, 30, 37, 120, 164, 165, 177, 242, 242, 245, 278, 279, 296, 346, 347], "permittivity_that_each_adds": [0.0, 0.0, 0.0, 0.0, 0.0, 0.0, 0.0, 0.0, 0.41, 0.0, 0.0, 0.06, 0.1, 0.01, 0.01, 0.0], "other_optical_frequencies_cm-1": [], "highest_polar_longitudinal_frequency_cm-1": 347}, "structure": {"cell": {"a": 3.378, "c": 20.849}, "sites": [["Mo", "1a", 0, 0, 0], ["Mo", "1a", 0, 0, 0.3601], ["Mo", "1b", "1/3", "2/3", 0.6709], ["Te", "1b", "1/3", "2/3", 0.0891], ["Te", "1b", "1/3", "2/3", 0.9109], ["Se", "1a", 0, 0, 0.5925], ["Se", "1a", 0, 0, 0.7493], ["Se", "1b", "1/3", "2/3", 0.2817], ["Se", "1b", "1/3", "2/3", 0.4384]], "relaxed_in": "r²SCAN+rVV10", "starting_structure": "a calculated one from the Alexandria database"}, "ground_state": {"method": "r²SCAN+rVV10", "program": "dft", "energy_above_hull_meV_per_atom": 37, "magnetic_order": "none"}, "notes_on_the_results": {"notes": ["The least direct gap is only 0.66 eV in r²SCAN+rVV10, whose gaps are usually too narrow, so the electronic permittivity and the figures that grow with it may be too large. In our tests r²SCAN's ε∞ was 7% above measurement in GaAs, but 29% in Cu₂O, whose band edge has d states.", "Of the 0.59 that the ions add to the mean permittivity, 0.41 comes from the vibration at 242 cm⁻¹ (kinetic energy 73% Mo and 27% Te), 0.10 from that at 279 cm⁻¹ (62% Mo and 38% Se) and 0.06 from that at 278 cm⁻¹ (62% Mo and 38% Se). The polar vibrations' mean frequency, weighted by what each adds and taken over inverse squares, is 253 cm⁻¹. That leaves out those under 242 cm⁻¹, which together add under 0.01.", "The lowest optical vibration's kinetic energy is 35% Se, 33% Mo and 32% Te, and the highest one's 62% Mo and 38% Se.", "The lowest frequency is too near zero to tell whether the crystal would distort, since for such a vibration a real one under 20 cm⁻¹ can't be told from an imaginary one.", "In this method a strain lowers the structure's energy, so it is mechanically unstable, and these values are for it undistorted."]}, "run_times": {"this_property": ["r²SCAN+rVV10 finite-difference Γ-point phonons with their ground state (9 atoms, 242 k-points): 2.9 min on 16 vCPUs (Intel Xeon).", "r²SCAN DFPT permittivity and Born charges with their ground state (9 atoms, 242 k-points, further k-points of its own for the field's response): 64 s on 16 vCPUs (Intel Xeon).", "Together these used 64 vCPU-minutes."]}}